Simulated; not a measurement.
{"formula": "PbZrCl6", "space_group": "C2/m", "property": "electric field gradients and quadrupole couplings", "method": {"name": "r²SCAN+rVV10", "program": "dft", "known_error": "In our tests on 74 crystals, 83 quadrupole couplings of various elements lay typically 10% from the measured ones, and within 25% four times in five, though small ones can be far off."}, "notes": ["The gradients are for atoms at rest. Vzz is the tensor's principal value of largest size. A coupling is the size of eQVzz/h, for the isotope's tabulated quadrupole moment Q (Stone, IAEA, INDC(NDS)-0833, 2021). A site's number counts its element's sites in the structure's order.", "Spin–orbit coupling is left out, which can move the gradients at and beside Pb. In our tests it moved some heavy elements' by next to nothing, and Bi's in Bi₂Se₃ by over half.", "We haven't compared a gradient at Pb with measurement, so the known error doesn't cover it.", "The remaining notes are on the crystal's structure and ground state.", "The gap of a halide in r²SCAN+rVV10 is typically 25 to 35% too narrow, by our tests.", "With spin–orbit coupling a gap in r²SCAN+rVV10 is usually too narrow, so it needn't be nearer the real one than the gap without."], "values": {"sites": {"Pb": {"Vzz_1e21_V_per_m2": -12.6, "asymmetry": 0.35}, "Zr": {"Vzz_1e21_V_per_m2": -1.01, "asymmetry": 0.32, "isotope": "91Zr", "quadrupole_coupling_size_MHz": 4.29, "highest_NQR_line_MHz": 1.26}, "Cl1": {"Vzz_1e21_V_per_m2": 10.6, "asymmetry": 0.05, "Vzz_axis": "towards a neighbouring Zr", "isotope": "35Cl", "quadrupole_coupling_size_MHz": 20.9, "highest_NQR_line_MHz": 10.5}, "Cl2": {"Vzz_1e21_V_per_m2": -6.41, "asymmetry": 0.45, "Vzz_axis": "at 88° to its shortest bond (to Zr)", "isotope": "35Cl", "quadrupole_coupling_size_MHz": 12.7, "highest_NQR_line_MHz": 6.55}}}, "structure": {"cell": {"a": 6.787, "b": 10.642, "c": 6.548, "beta": 105.49}, "sites": [["Pb", "2a", 0, 0, 0], ["Zr", "2d", 0, 0.5, 0.5], ["Cl", "4i", 0.2423, 0, 0.7021], ["Cl", "8j", 0.1977, 0.3358, 0.7375]], "relaxed_in": "r²SCAN+rVV10", "starting_structure": "a calculated one from the Alexandria database"}, "ground_state": {"method": "r²SCAN+rVV10", "program": "dft", "energy_above_hull_meV_per_atom": 30, "magnetic_order": "none"}, "notes_on_the_results": {"notes": ["By Löwdin's projections, Cl1's p orbital along the axis of Vzz holds 1.68 electrons, and the two across it 1.88 each on average; Cl2's p orbital along the axis of Vzz holds 1.88 electrons, and the two across it 1.76 each on average. These counts move charge from anions to cations, so they compare only between sites with like neighbours, and to about 0.03 electron. In our tests an imbalance of under 0.2 electron followed the gradient poorly."]}, "run_times": {"this_property": ["r²SCAN+rVV10 single point with electric field gradients (8 atoms, 180 k-points): 15 s on 4 vCPUs (AMD EPYC).", "r²SCAN+rVV10 single point (8 atoms, 180 k-points): 33 s on 4 vCPUs (Intel Xeon).", "Together these used 3.2 vCPU-minutes."]}}